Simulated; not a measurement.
{"title": "A matched pair for the selective deposition of Mo: MoO₂Cl₂, with pyridine as the inhibitor, on H-terminated Si and on HfO₂", "precursor": "MoO₂Cl₂ [dichlorodioxomolybdenum]", "inhibitor": "pyridine", "series": ["Selective deposition: MoO₂Cl₂ [dichlorodioxomolybdenum], after pyridine, on two surfaces. The first is each member in turn, and the second is amorphous HfO₂ with 6.7 OH per nm²", "Selective deposition: MoO₂Cl₂ [dichlorodioxomolybdenum], after each inhibitor, on two surfaces. The first is Si(100)-(2×1), with one H on each dimer atom, and the second is amorphous HfO₂ with 6.7 OH per nm²"], "method": "Plane-wave PAW DFT, on periodic slabs. Learned potentials quenched any glass and proposed the poses and paths, and r²SCAN+rVV10 refined the lowest, so it gives the structures, bond lengths and charges. The other functionals' energies are single points on those structures, with hybrids only where the slab has a gap. A lower pose or path may exist, and only a few sorts of first reaction were searched. On a layer those were up to three sorts at what is left of the surface, and one attack on the inhibitor.", "known_errors": "Such calculations failed our test of whether they predict a measured selectivity. A kinetic rule, which we fixed beforehand, turned their energies into a call of growth on one surface, on the other, or with no selectivity. It was right for 22 of 50 published cases (44%), where always saying “no selectivity” is right for 25. Of the 25 selective cases it got 6 and had 3 backwards, and it called 9 of the other 25 selective. Where all the functionals agreed it was right for 19 of 38. On 24 further cases it got 11, as does that same guess. This tests the slabs, the energies and that rule together, and says nothing of any one energy's accuracy. The simpler comparisons of rates that are given here weren't tested themselves, and neither they nor the methods' agreement should be read as a forecast of whether or where a film grows. Each surface is one small, ideal patch, which is taken to stay as it is. A rate is that of the most reactive site that was found, however scarce, so a face with few such sites can seem as reactive as one with many. Steps, grain boundaries, dirt, later reactions, the precursor's decomposition in the gas and the growth of nuclei are left out, so a ratio of first steps' rates isn't a film's selectivity. This method's transition states missed our check against measurements: r²SCAN+rVV10 put 18 of 19, mostly of small molecules on silicon and metals, lower against the gas than experiments do, and was off by 0.38 eV on average (76% of their mean size, or 3.7 decades in a rate at 250 °C), and rev-vdW-DF2 by 0.30 eV (59%). A second check judged r²SCAN+rVV10's mean errors by pass marks that we fixed beforehand. Its measurements are mostly of small molecules, and its desorptions mostly of weakly bound ones, near 200 K. The 55 free-energy barriers to desorption from metals were 22% off, mostly too high, which passes, but is no better than guessing one value for all (rev-vdW-DF2 was 30% off, mostly too low, and misses). Without Au and Ag r²SCAN+rVV10's error is 32%, which would miss. The 31 on bare oxides and graphite were 18% off, which passes (rev-vdW-DF2 was 29% off, and misses). The 20 prefactors of desorption were 1.5 decades off, mostly too high, which only just passes, but is no better than guessing one value for all. The 16 free-energy barriers to a first reaction on metals were 26% off, mostly too low, which misses (rev-vdW-DF2 was 26% off, mostly too low, and misses). The 14 free-energy barriers to a layer's decomposition on metals were 51% off, mostly too high, which misses, and is no better than guessing one value for all (rev-vdW-DF2 was 50% off, and misses). The worst was four times too high, in a perfect layer that left its fragments no free site, and 3 more layers gave no value. The 10 chances that a precursor reacts at a collision were 4.2 decades off, too high in 8, which misses, and is no better than guessing one value for all (rev-vdW-DF2 was 4.0 decades off, too high in 8, and misses). About half of those references are our estimates from the dose that saturates a face, whereas the calculation is for its best site. The 12 chances that H₂ or CH₄ reacts at a collision with a metal were 1.6 decades off, too high in 12, which passes (rev-vdW-DF2 was 1.0 decades off, too high in 10, and passes). The 43 full layers' densities were 27% off, which misses. On metals the outcome was right for 42 of 43 molecules that react on heating, and 18 of 27 that leave whole, which misses. Another 5 of its slowest cases hadn't ended. No rate was checked for a precursor of Mo, Ru or Hf, on a native oxide, or for any precursor on a layer. Our H-terminated Si(100) is taken to keep all its H, but a dimer's loss of H₂ costs only 2.2 eV on average in r²SCAN+rVV10. So a hot face has some bare dimers, whose reactions are left out, and can outweigh those that are given.", "definitions": "Energies are electronic ones, in eV, with no zero-point term. A binding energy, a top and a reaction energy count from the surface and the molecule apart, and are negative where they lie lower. A reaction's top is its highest saddle, or what stands in for one, and its products may lie higher still. Its barrier is that top above the whole molecule's bound state, as it's given. No barrier was searched between that state and the gas or a path's start, so the desorption barrier is taken as the binding's size. A reaction's values are those of the site where its path was followed, and its product may lie lower at another. A table of the fastest reaction's rates takes each method's own fastest at each temperature. But on a layer each reaction's way in from the gas was followed too, and gives the top where it's the harder step. A star marks what is bound to the surface, and ·H a molecule or ligand that has taken up a hydrogen.", "rates": {"about": "Rates are by transition-state theory, from each named method's energies on r²SCAN+rVV10's structures, with a value for each temperature. The spread is the range of the methods' logarithms. rev-vdW-DF2 and optB88-vdW are close kin, so their agreement shows little. Gases are ideal, with their translation, rigid rotation, symmetry number and spin. Calculated vibrations are r²SCAN+rVV10's harmonic ones, of the whole molecule and of the surface's light atoms that it engages. A small imaginary one counts as real, and any under 50 cm⁻¹ is raised to that. Estimated vibrations come from a rule of ours, which turns a gas's rigid motions into soft vibrations and is fitted to calculated ones, so their prefactors are only typical ones. On 919 calculated states, most of them outside that fit, it misses the free energy's thermal part by 12% on average (about 13-fold in a rate at 280 °C), and by far more with bulky ligands, so it's shifted to match a like calculated state where there is one. Every site is taken to cover 0.2 nm², to match the calculated one, to ignore its neighbours and to trap each molecule that strikes it while it's empty. Desorption follows from that by detailed balance. “At once” marks a constant over kT/h, about 10¹³ s⁻¹, where this theory fails and no spread is given. A reaction's rate is how fast an unreacted site is converted for good, if that were its only reaction. A product can fall back until its by-product leaves, or until a further step uses it up, which is assumed to take a second. Only the time that a site spends unreacted is counted, unless a reaction's note says otherwise, so a rate can exceed that step's. The rate includes the wait for a molecule, so it can't exceed the collisions, and methods that all reach that limit may still differ on the barrier. Tunnelling, other conformers and a weakly bound molecule's free gliding are left out, so the spread isn't the whole error. These are single steps on an ideal face, and not rates of growth.", "celsius": [250, 400, 550], "pressures_Pa": {"precursor": 10, "inhibitor": 100}}, "surfaces": {"H-terminated Si": {"is": "Si(100)-(2×1), with one H on each dimer atom", "note": "This is the flat monohydride, whereas a wafer that was last cleaned in HF is rougher and richer in H.", "slab's_band_edges_from_the_vacuum_eV": {"r²SCAN+rVV10": {"highest_filled": -5.24, "lowest_empty": -3.56}, "HSE06-D3(BJ)": {"highest_filled": -5.49, "lowest_empty": -3.37}}}, "HfO₂": {"is": "amorphous HfO₂ with 6.7 OH per nm²", "note": "This is one patch of 1.2 nm² of one glass, whose sites differ from each other and from other patches'.", "slab's_band_edges_from_the_vacuum_eV": {"r²SCAN+rVV10": {"highest_filled": -5.69, "lowest_empty": -1.4}, "HSE06-D3(BJ)": {"highest_filled": -6.39, "lowest_empty": -1.07}}}}, "precursor_on_the_clean_surfaces": {"H-terminated Si": {"cell": "1.18 nm², 80 atoms before the gas, 2×2 k-points and 540 eV", "doubts": ["Some of these results are doubtful; see the notes after them."], "whole_molecule": {"held_by": "no bond or hydrogen bond, going by distances", "shortest_distances_Å": {"its Mo to the face's H": 2.64}, "binding_energy_eV": {"r²SCAN+rVV10": -0.44, "rev-vdW-DF2": -0.38, "optB88-vdW": -0.53, "HSE06-D3(BJ)": -0.64, "spread": "0.26 eV (59%)"}, "vibrations": "calculated", "desorption": {"log10_rate_constant_per_second": {"r²SCAN+rVV10": ["at once", "at once", "at once"], "rev-vdW-DF2": ["at once", "at once", "at once"], "optB88-vdW": [12.5, "at once", "at once"], "HSE06-D3(BJ)": [11.4, 12.5, 13.2]}}}, "fastest_reaction_by_r²SCAN+rVV10_at_400_C": {"equation": "Si–H* + MoO₂Cl₂ → Si–MoO₂Cl* + HCl, with one of its O inserted into a bond of the face", "doubts": ["Some of these results are doubtful; see the notes after them."], "sort": "exchange of its Cl with the face's Si–H", "lengths_at_its_top_Å": {"Si–H, parting": 1.5, "H–Cl, forming": 3.21, "Mo–Si, forming": 3.9}, "barrier_eV": {"r²SCAN+rVV10": 1.09, "rev-vdW-DF2": 1.1, "optB88-vdW": 1.1, "HSE06-D3(BJ)": 1.07, "spread": "0.03 eV (3%)"}, "reaction_energy_with_the_by_product_in_the_gas_eV": {"r²SCAN+rVV10": 0.76, "rev-vdW-DF2": 0.9, "optB88-vdW": 0.81, "HSE06-D3(BJ)": 0.13, "spread": "0.77 eV (101%)"}, "desorption_barrier_of_the_by_product_eV": {"r²SCAN+rVV10": 0.55, "rev-vdW-DF2": 0.45, "optB88-vdW": 0.49, "HSE06-D3(BJ)": 0.54, "spread": "0.10 eV (18%)"}, "vibrations": "calculated and estimated", "log10_prefactor_per_second_at_400_C": 12.9, "notes_on_the_results": {"doubts": ["The total spin changes on its way, and that crossing wasn't calculated.", "Its saddle is very loose, or another motion's."]}}, "log10_rate_of_the_fastest_reaction_per_site_per_second": {"r²SCAN+rVV10": [-6.5, -5.0, -4.0], "rev-vdW-DF2": [-6.4, -5.0, -4.1], "optB88-vdW": [-5.5, -4.4, -3.6], "HSE06-D3(BJ)": [-4.0, -3.2, -2.6], "spread": [2.5, 1.8, 1.5]}, "other_reactions": [{"equation": "Si–H* + MoO₂Cl₂ → Si–(MoO₂Cl₂·H)*", "r²SCAN+rVV10": {"reaction_energy_eV": -0.62}, "notes_on_the_results": {"doubts": ["At 400 °C its product mostly falls back."]}}, {"equation": "Si–H* + MoO₂Cl₂ → Si–Cl* + MoHO₂Cl", "r²SCAN+rVV10": {"reaction_energy_with_the_by_product_in_the_gas_eV": 0.55}}, {"equation": "MoO₂Cl₂ → MoOCl₂* + O*", "doubts": ["Some of these results are doubtful; see the notes after them."], "r²SCAN+rVV10": {"reaction_energy_eV": -1.03}, "notes_on_the_results": {"doubts": ["The total spin changes on its way, and that crossing wasn't calculated.", "Its reaction energy is that of a lower form of the product, to which no way was calculated."]}}, {"equation": "MoO₂Cl₂ → MoO₂Cl* + Cl*, opening one of the face's Si–Si bonds", "doubts": ["Some of these results are doubtful; see the notes after them."], "r²SCAN+rVV10": {"reaction_energy_eV": 0.0}, "notes_on_the_results": {"doubts": ["At 400 °C its product mostly falls back.", "Another proposed path, which might be lower, came to nothing in DFT.", "The total spin changes on its way, and that crossing wasn't calculated."]}}], "notes_on_the_results": {"doubts": ["The search for poses also met a reacted state (MoO₂Cl₂ → MoOCl₂(H)* + O*, with what it took from the face in brackets) at about -1.4 eV in r²SCAN+rVV10, below the bound molecule and every product on the surface that is given. No path to it is given, so the molecule may be held more firmly than these values and rates suggest."]}}, "HfO₂": {"cell": "1.19 nm², 105 atoms before the gas, 1×1 k-points and 540 eV", "doubts": ["Some of these results are doubtful; see the notes after them."], "whole_molecule": {"held_by": "2 bonds between its Mo and the face's O, 1 bond between its O and the face's Hf, 1 hydrogen bond between its Cl and the face's H and 1 hydrogen bond between its O and the face's H", "shortest_distances_Å": {"its Mo to the face's O": 2.07, "its O to the face's Hf": 2.21, "its Cl to the face's H": 2.14}, "its_most_stretched_bond": "Mo–Cl, by 9%", "bader_charge_of_the_bound_molecule_e": -0.22, "binding_energy_eV": {"r²SCAN+rVV10": -1.92, "rev-vdW-DF2": -1.5, "optB88-vdW": -1.7, "HSE06-D3(BJ)": -1.88, "ωB97M-V": -1.86, "spread": "0.42 eV (22%)"}, "vibrations": "calculated", "desorption": {"log10_prefactor_per_second_at_400_C": 18.1, "log10_rate_constant_per_second": {"r²SCAN+rVV10": [0.8, 4.7, 7.1], "rev-vdW-DF2": [4.8, 7.8, 9.7], "optB88-vdW": [3.0, 6.4, 8.5], "HSE06-D3(BJ)": [1.3, 5.0, 7.4], "ωB97M-V": [1.4, 5.1, 7.5], "spread": [4.0, 3.1, 2.6]}}}, "fastest_reaction_by_r²SCAN+rVV10_at_400_C": {"equation": "O–H* + MoO₂Cl₂ → O–MoO₂Cl* + HCl", "doubts": ["Some of these results are doubtful; see the notes after them."], "sort": "exchange of its Cl with the face's O–H", "lengths_at_its_top_Å": {"O–H, parting": 1.37, "H–Cl, forming": 1.44, "Mo–O, forming": 1.89}, "barrier_eV": {"r²SCAN+rVV10": 0.59, "rev-vdW-DF2": 0.48, "optB88-vdW": 0.54, "HSE06-D3(BJ)": 0.46, "ωB97M-V": 0.71, "spread": "0.25 eV (42%)"}, "reaction_energy_with_the_by_product_in_the_gas_eV": {"r²SCAN+rVV10": -1.02, "rev-vdW-DF2": -0.77, "optB88-vdW": -0.89, "HSE06-D3(BJ)": -1.1, "ωB97M-V": -1.01, "spread": "0.33 eV (32%)"}, "the_same_with_the_product_settled_to_a_lower_form_which_the_rates_do_not_use_eV": {"r²SCAN+rVV10": -1.22, "rev-vdW-DF2": -0.93, "optB88-vdW": -1.05, "HSE06-D3(BJ)": -1.31, "ωB97M-V": -1.21, "spread": "0.38 eV (31%)"}, "desorption_barrier_of_the_by_product_eV": {"r²SCAN+rVV10": 0.36, "rev-vdW-DF2": 0.33, "optB88-vdW": 0.36, "HSE06-D3(BJ)": 0.38, "ωB97M-V": 0.28, "spread": "0.10 eV (28%)"}, "vibrations": "calculated", "log10_prefactor_per_second_at_400_C": 12.4, "notes_on_the_results": {"doubts": ["An approximate top stands in for its transition state, so its rate is rough.", "Its top is a saddle that a separate search of ours found, and wasn't converged again here."]}}, "log10_rate_of_the_fastest_reaction_per_site_per_second": {"r²SCAN+rVV10": [4.2, 4.2, 4.1], "rev-vdW-DF2": [4.2, 4.2, 4.0], "optB88-vdW": [4.2, 4.2, 4.1], "HSE06-D3(BJ)": [4.2, 4.2, 4.1], "ωB97M-V": [4.2, 4.2, 4.1], "spread": [0.0, 0.0, 0.1]}, "other_reactions": [{"equation": "MoO₂Cl₂ → MoO₂Cl* + Cl*", "doubts": ["Some of these results are doubtful; see the notes after them."], "r²SCAN+rVV10": {"reaction_energy_eV": -1.87}, "notes_on_the_results": {"doubts": ["At 400 °C its product mostly falls back.", "One of its bonds parts where no saddle was located, so its saddle is that of another stage.", "Its saddle is very loose, or another motion's."]}}, {"equation": "O–H* + MoO₂Cl₂ → O–MoOCl₂(OH)*", "doubts": ["Some of these results are doubtful; see the notes after them."], "r²SCAN+rVV10": {"reaction_energy_eV": -1.96}, "notes_on_the_results": {"doubts": ["At 400 °C its product mostly falls back.", "Its reaction energy is that of a lower form of the product, to which no way was calculated."]}}], "notes_on_the_results": {"doubts": ["D3's coefficients for Mo switch near these structures, by a step of about 0.09 eV for each such atom, so HSE06-D3(BJ)'s values are less sure."]}}}, "inhibitor_on_the_clean_surfaces": {"H-terminated Si": {"cell": "1.18 nm², 80 atoms before the gas, 2×2 k-points and 510 eV", "whole_molecule": {"held_by": "no bond or hydrogen bond, going by distances", "shortest_distances_Å": {"its N to the face's Si": 3.54}, "binding_energy_eV": {"r²SCAN+rVV10": -0.3, "rev-vdW-DF2": -0.28, "optB88-vdW": -0.36, "HSE06-D3(BJ)": -0.34, "ωB97M-V": -0.36, "spread": "0.08 eV (27%)"}, "vibrations": "calculated", "desorption": {"log10_rate_constant_per_second": {"r²SCAN+rVV10": ["at once", "at once", "at once"], "rev-vdW-DF2": ["at once", "at once", "at once"], "optB88-vdW": ["at once", "at once", "at once"], "HSE06-D3(BJ)": ["at once", "at once", "at once"], "ωB97M-V": ["at once", "at once", "at once"]}}}, "fastest_reaction_by_r²SCAN+rVV10_at_400_C": {"equation": "pyridine → C₅H₅N*, with new covalent bonds", "doubts": ["Some of these results are doubtful; see the notes after them."], "sort": "a reaction in which the face's Si–Si bond parts", "lengths_at_its_top_Å": {"Si–Si, parting": 3.46, "C–Si, forming": 3.11, "N–Si, forming": 1.87}, "barrier_eV": {"r²SCAN+rVV10": 0.91, "rev-vdW-DF2": 0.81, "optB88-vdW": 0.81, "HSE06-D3(BJ)": 0.87, "spread": "0.10 eV (11%)"}, "top_eV": {"r²SCAN+rVV10": 0.61, "rev-vdW-DF2": 0.53, "optB88-vdW": 0.45, "HSE06-D3(BJ)": 0.52, "spread": "0.16 eV (26%)"}, "reaction_energy_eV": {"r²SCAN+rVV10": -0.1, "rev-vdW-DF2": -0.09, "optB88-vdW": -0.19, "HSE06-D3(BJ)": -0.2, "spread": "0.11 eV (110%)"}, "vibrations": "calculated", "log10_prefactor_per_second_at_400_C": 11.5, "notes_on_the_results": {"doubts": ["By r²SCAN+rVV10 at 400 °C its product mostly falls back, so its rate rests on the assumed further step, and would be higher if that is quicker."]}}, "log10_rate_of_the_fastest_reaction_per_site_per_second": {"r²SCAN+rVV10": [-12.1, -12.1, -12.1], "rev-vdW-DF2": [-12.1, -12.1, -12.1], "optB88-vdW": [-11.1, -11.4, -11.5], "HSE06-D3(BJ)": [-11.1, -11.4, -11.5], "spread": [1.0, 0.7, 0.6]}}, "HfO₂": {"cell": "1.19 nm², 105 atoms before the gas, 1×1 k-points and 540 eV", "whole_molecule": {"held_by": "1 bond between its N and the face's Hf", "shortest_distances_Å": {"its N to the face's Hf": 2.52}, "bader_charge_of_the_bound_molecule_e": 0.04, "binding_energy_eV": {"r²SCAN+rVV10": -1.37, "rev-vdW-DF2": -1.19, "optB88-vdW": -1.4, "HSE06-D3(BJ)": -1.48, "ωB97M-V": -1.47, "spread": "0.29 eV (21%)"}, "vibrations": "calculated", "desorption": {"log10_prefactor_per_second_at_400_C": 16.8, "log10_rate_constant_per_second": {"r²SCAN+rVV10": [5.1, 7.7, 9.3], "rev-vdW-DF2": [6.8, 9.0, 10.4], "optB88-vdW": [4.7, 7.5, 9.1], "HSE06-D3(BJ)": [4.0, 6.9, 8.6], "ωB97M-V": [4.1, 7.0, 8.7], "spread": [2.8, 2.1, 1.8]}}}, "reactions": "None was found, of the sorts that are searched."}}, "inhibitor_layers": {"H-terminated Si": {"no_layer": "No layer was built, since by r²SCAN+rVV10 the whole molecule leaves within a second even at 100 °C, and no reaction that was found would leave a lasting product within an hour at 1 kPa and up to 400 °C."}, "HfO₂": {"form": "a layer of whole pyridine molecules (pyridine → pyridine*)", "doubts": ["Some of these results are doubtful; see the notes after them."], "molecules_in_the_cell": 2, "molecules_per_nm2": 1.7, "height_Å": 3.2, "bonds_to_the_face": {"N–Hf": {"for_each_molecule": 1.0, "mean_Å": 2.47}}, "share_of_the_face_hidden_from_above": 0.38, "widest_opening_from_above_Å": 7.4, "widest_opening_with_one_missing_Å": 9.1, "face's_protons_left_in_the_cell": {"O–H": 8}, "energy_of_adding_the_first_eV": {"r²SCAN+rVV10": -1.37, "rev-vdW-DF2": -1.19, "optB88-vdW": -1.4, "HSE06-D3(BJ)": -1.48, "ωB97M-V": -1.47, "spread": "0.29 eV (21%)"}, "notes_on_the_results": {"doubts": ["By r²SCAN+rVV10 this form wouldn't be taken up in 100 s at 100 Pa and then stay for a second, between 100 and 300 °C, so the layer may not form.", "The layer that we call full hides 38% of the face, not counting the face's own groups, and has an opening 7.4 Å wide. One more molecule can be added, and only our criterion on its energy stops the layer there."]}}}, "precursor_on_a_full_layer": {"HfO₂": "It wasn't calculated, since this layer isn't shown to stay at any of these temperatures, by any of the methods."}, "precursor_on_a_layer_with_one_molecule_missing": {"HfO₂": "It wasn't calculated, since this layer isn't shown to stay at any of these temperatures, by any of the methods."}, "comparison": {"about": "These are calculated steps on ideal slabs, and no forecast of whether or where a film grows, even where the methods agree. A rule that we built on such steps called 22 of 50 published cases of selective deposition rightly (44%), where always saying “no selectivity” gets 25. What follows comes from the same states as the rates above. The precursor's uptake is how often an empty site gains it for at least a second. Where the bound molecule stays that long, every collision is assumed to count, less any that a calculated saddle before that state turns back. Otherwise it's the collisions times the chance of its likeliest reaction that leaves its central atom there. It has a range where a product can fall back or carry that atom off, or where the whole molecule, if it ignored its neighbours, would fill most sites but leaves within a second, as the further step that uses that state up takes a second or no time. Where r²SCAN+rVV10 has a by-product leave within that second, its calculated exit is the further step, and gives no range. By our own criterion the inhibitor stays where a lone molecule takes the layer's form within 100 s at 100 Pa, and then can't return to the gas within a second. A form that loses an H to a metal, or an acidic one to a bare metallic nitride's N or a metal's adsorbed O (whose hop to the metal is assumed), stays instead unless it's over 0.2 eV uphill in free energy, with that H adsorbed or gone as H₂ at 0.1 Pa, and always where we lack the H's energy. The layer is then taken to be complete, unless heat removes one of its molecules, or takes one over the top of a scission on a metal (other than a β hydrogen's), within a second, which may only thin it, and the precursor then has no rate. Nor has it where a form that wouldn't last crosses such a top, or loses one of two fragments other than H, sooner than it returns to the gas. Otherwise, where no form stays the surface is taken to be clean, though a few molecules may still break there, and where only another form does, whose layer wasn't calculated, the precursor has no rate. A layer is full by our own cut-off on what a further molecule gains, and a missing molecule's site is as it was before the inhibitor came. Further bonds, cross-links and reactions of a molecule's leftover ligands are left out, and only a few sorts of loss were searched. A form that has given off a by-product is assumed not to return, though on a hydroxylated oxide it might, by taking a neighbouring OH's proton.", "the_inhibitor's_fate": {"H-terminated Si": {"r²SCAN+rVV10": ["doesn't stay", "doesn't stay", "doesn't stay"], "rev-vdW-DF2": ["doesn't stay", "doesn't stay", "doesn't stay"], "optB88-vdW": ["doesn't stay", "doesn't stay", "doesn't stay"], "HSE06-D3(BJ)": ["doesn't stay", "doesn't stay", "doesn't stay"]}, "HfO₂": {"r²SCAN+rVV10": ["doesn't stay", "doesn't stay", "doesn't stay"], "rev-vdW-DF2": ["doesn't stay", "doesn't stay", "doesn't stay"], "optB88-vdW": ["doesn't stay", "doesn't stay", "doesn't stay"], "HSE06-D3(BJ)": ["doesn't stay", "doesn't stay", "doesn't stay"], "ωB97M-V": ["doesn't stay", "doesn't stay", "doesn't stay"]}}, "log10_of_the_precursor's_uptake_on_H-terminated Si_over_that_on_HfO₂": {"without the inhibitor": {"r²SCAN+rVV10": ["-10.8 to -7.9", "-9.2 to -7.1", "-8.1 to -6.5"], "rev-vdW-DF2": ["-11.4 to -7.9", "-9.7 to -7.1", "-8.4 to -6.5"], "optB88-vdW": ["-10.2 to -7.0", "-8.7 to -6.4", "-7.7 to -6.0"], "HSE06-D3(BJ)": ["-8.7 to -6.0", "-7.6 to -5.7", "-6.8 to -5.4"], "spread": [2.7, 2.1, 1.6]}}, "at_400_C": {"the inhibitor": "By r²SCAN+rVV10, on H-terminated Si the inhibitor doesn't stay, and on HfO₂ it doesn't stay.", "without the inhibitor": "By r²SCAN+rVV10, on H-terminated Si the precursor is taken up by reacting (Si–H* + MoO₂Cl₂ → Si–MoO₂Cl* + HCl, with one of its O inserted into a bond of the face), at about 10^-5 s⁻¹, or at about 10^-3 s⁻¹ if the product of another path (Si–H* + MoO₂Cl₂ → Si–(MoO₂Cl₂·H)*), which can fall back, is used up at once. On H-terminated Si that reaction may have an easier way than the one that is given, so the rate may be too low. On H-terminated Si every H is taken to stay, but some may leave as H₂ at this temperature, and the uptake at the freed atoms, which is left out, could be far faster and so overturn any lead of the other face's. On H-terminated Si a reaction whose path wasn't found could be faster. On HfO₂ the precursor is taken up by reacting (O–H* + MoO₂Cl₂ → O–MoO₂Cl* + HCl), at very roughly 10^4 s⁻¹. On HfO₂ the top is approximate, so the rate is rough. Its calculated uptake is at least tenfold faster on HfO₂ by all 4 methods."}}}